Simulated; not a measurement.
{"formula": "Ra2La2Mn4O11", "space_group": "Cmmm", "property": "orbital make-up of the electronic states", "method": {"name": "r²SCAN+U (U = 1.7 eV on Mn), with Löwdin's projections of the states", "program": "our DFT code", "known_error": "In our tests on eleven compounds of Cr to Ni, VASP's U, which acts on other orbitals than our DFT code's, gave the d states 1 to 9 points more of the valence edge, in one made the lowest empty state another band's, and moved the d states' centre up by up to 0.4 eV and the anion's p down by up to 0.6 in the five where those were compared, while another choice of orbitals often changes a share by 10 to 60% of itself."}, "notes": ["Our DFT code projects the states on free atoms' orbitals, made orthogonal by Löwdin's method, and our own script averages over energy, so counts and shares are approximate.", "A shell's centre is the mean energy of the middle 80% of its filled states, over all its element's atoms, and its marks are the means around their 10% and 90% points. Its count includes its share of the bonds, so a formally empty shell has one too.", "What a shell has below the lowest energy that is counted, as in the 2s bands of N, O and F, is left out, so its count can be short.", "Energies are from the valence-band top, and states are counted down to −12 eV. A shell may have gaps between its marks, so its centre is a mean and needn't be a level. Weight in a distant band can pull a mark far out, and the centre too.", "The U lowers the filled states of the shell that it acts on and raises the empty ones, so these figures depend on its size.", "The shares of the highest filled and the lowest empty state are means over any states that are degenerate with them. Those within 0.3 eV can differ, since a flatter band nearby can outweigh that state.", "The rest of the states lies in shells that aren't named, such as most elements' outer s, or in no orbital, as between the atoms. Most metals' empty p shells aren't projected on, so their neighbours' counts and shares take in part of that weight.", "The empty d shell of Ra is projected on for the shares, and not for the counts.", "The d shells of Ra and La are wide enough to take in part of the neighbours' states, so their weight in the filled states can be too high.", "The f shell of La is empty in the free atom, so its count is mixed in from other states, and its weight in the filled states depends much on the projection.", "The values leave out spin–orbit coupling.", "The remaining notes are on the crystal's structure and ground state.", "Nearly all the compounds of Ra from which the hull is built are copies of like elements' compounds, so a missing competing phase is likelier than usual.", "In our tests on oxides, the gap in r²SCAN with a U missed measured ones by 0.5 eV on average, and was about as often too wide as too narrow.", "r²SCAN+U can choose the wrong magnetic order, or give one to a crystal that really has none."], "caution": "The crystal's structure or ground state is in some doubt; see the notes after the results.", "values": {"filled_shells": {"La 5d": {"electrons_per_atom": 1.2, "centre_eV": -3.51, "lower_mark_eV": -5.6, "upper_mark_eV": -1.7}, "La 4f": {"electrons_per_atom": 0.2, "centre_eV": -2.44, "lower_mark_eV": -4.8, "upper_mark_eV": -1.3}, "Mn 3d": {"electrons_per_atom": 4.9, "centre_eV": -3.88, "lower_mark_eV": -5.6, "upper_mark_eV": -1.3}, "O 2p": {"electrons_per_atom": 5.1, "centre_eV": -3.0, "lower_mark_eV": -5.4, "upper_mark_eV": -1.3}}, "shares_within_0.3_eV_of_the_valence_band_top_percent": {"O 2p": 56, "Mn 3d": 38, "La 5d": 1, "the rest": 5}, "shares_within_0.3_eV_of_the_conduction_band_bottom_percent": {"Mn 3d": 60, "O 2p": 26, "La 5d": 1, "the rest": 12}, "shares_of_the_highest_filled_state_percent": {"O 2p": 57, "Mn 3d": 38, "La 5d": 1, "the rest": 4}, "shares_of_the_lowest_empty_state_percent": {"Mn 3d": 63, "O 2p": 22, "La 5d": 1, "the rest": 14}}, "structure": {"cell": {"a": 8.299, "b": 15.607, "c": 3.893}, "sites": [["Ra", "4e", 0.25, 0.25, 0], ["La", "4g", 0.2672, 0, 0], ["Mn", "4j", 0, 0.1185, 0.5], ["Mn", "4j", 0, 0.3761, 0.5], ["O", "2c", 0.5, 0, 0.5], ["O", "4i", 0, 0.0944, 0], ["O", "4i", 0, 0.3848, 0], ["O", "4j", 0, 0.2544, 0.5], ["O", "8q", 0.2285, 0.1047, 0.5]], "relaxed_in": "r²SCAN+U (U = 1.7 eV on Mn)", "starting_structure": "a guess, made by putting other elements into another crystal's structure, with its cell estimated from like compounds, by learned potentials and a fit to DFT's volumes"}, "ground_state": {"method": "r²SCAN+U", "program": "our DFT code", "energy_above_hull_meV_per_atom": 0, "magnetic_order": "antiferromagnetic"}, "notes_on_the_results": {"notes": ["The remaining notes are on the crystal's structure and ground state.", "The electrons with a U may settle in several states, and this is the lowest that a search found in this cell."]}, "run_times": {"this_property": ["Our DFT code, r²SCAN+U single point with density of states, 2 runs (38 atoms, 96 k-points, 392-point k-mesh for the density of states, spin-polarised): 5.5 min each on 16 vCPUs (Intel Xeon).", "Of these, the runs added for the analysis of the shells (methods run: r²SCAN+U) used 87 vCPU-minutes.", "Of these, the runs added for the analysis of the band edges (methods run: r²SCAN+U) used 87 vCPU-minutes.", "A calculation may also rest on runs that weren't added for it."]}}